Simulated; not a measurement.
{"formula": "SnSe", "space_group": "Pnma", "property": "point defect", "of": {"defect": "Se on Sn's site"}, "method": {"name": "DD-RSH-CAM supercell at one k-point, with the atoms held where r²SCAN+rVV10 left them after a search in PBEsol, and corrected for its size", "program": "VASP 6.6.1, with our DFT code for the band gap and the permittivities, and pydefect 0.10.1 for the correction"}, "notes": ["Charges from +2 to 0 were calculated, in a supercell of 48 atoms whose images lie 10.0 Å apart. There, at one mean-value k-point, away from Γ, VASP relaxed eleven defect structures with PBEsol, and then, with r²SCAN+rVV10, the best at each charge that the defect held. A relaxation stops, often at its first step in the second functional, once it is predicted to gain under 4 meV more in the first or 8 meV in the second, and that gain is counted. One that runs out of steps may have up to 50 meV left. The size correction (after Kumagai and Oba) uses a static permittivity of 26 to 37 by axis.", "Only the nearest neighbours are listed, so longer bonds may be left out."], "caution": "Some of these results are doubtful; see the notes after them.", "values": {"host_band_gap_eV": 0.97, "stable_charges": [0], "further_charges_may_be_stable": true, "transition_levels": []}, "structure": {"cell": {"a": 11.528, "b": 4.121, "c": 4.577}, "sites": [["Sn", "4c", 0.1179, 0.25, 0.1162], ["Se", "4c", 0.3536, 0.25, 0.0145]], "relaxed_in": "r²SCAN+rVV10", "starting_structure": "a calculated one from the Open Quantum Materials Database"}, "ground_state": {"method": "r²SCAN+rVV10", "program": "our DFT code", "energy_above_hull_meV_per_atom": 0, "magnetic_order": "none"}, "notes_on_the_results": {"notes": ["VASP then ran DD-RSH-CAM on one of the defect's structures and on the perfect cell, with the atoms held. Those are the states that were stable in r²SCAN or might become so, and the hybrid hasn't tested any other charge. The valence-band top is the perfect cell's highest level, moved by r²SCAN's step from its k-point to the true top, and the gap of 1.0 eV is DD-RSH-CAM's by our DFT code. These values leave out spin–orbit coupling, which narrows the ground state's gap by 0.03 eV. DD-RSH-CAM's share of exact exchange falls from 100% at short range to 7% at long range, which is the inverse of the crystal's electronic permittivity, and is half way between at 0.4 Å.", "The defect is neutral at every Fermi level, with no level found in the gap. No positive state was found to be stable in the gap. No negative state was found to be stable in the gap.", "Counting from the valence-band top, the study from r²SCAN+rVV10's energies, in HSE06's gap of 1.0 eV, has no level in the gap.", "At a charge of 0, it has 2 Se at 2.37 to 2.40 Å, where Sn had 3 Se at 2.77 Å (of which 1 Se is now 3.35 Å away), and lies 0.6 Å off the site.", "No run was made at a negative charge, since the search stops where PBEsol shows no level of the defect's own for more electrons, so such a state isn't ruled out.", "The remaining notes are on the crystal's structure and ground state.", "The crystal's relaxation began in space group Pmc2_1 with 8 atoms in the primitive cell, and ended within 0.03 Å of the higher symmetry of space group Pnma.", "At its size, the gap in r²SCAN+rVV10 is typically 20 to 40% too narrow, by our tests, and can be under half the real one."], "on_the_method": {"known_error": "This sort of defect wasn't checked systematically, but donors' levels deeper than 0.1 eV were 0.4 eV from measured ones on average, and anion vacancies' 0.2 eV."}}, "run_times": {"this_property": ["Our DFT code, r²SCAN DFPT permittivity and Born charges with their ground state (8 atoms, 100 k-points, 440-point k-mesh for the density and further k-points of its own for the field's response): 76 s on 16 vCPUs (AMD EPYC).", "Our DFT code, RPA@r²SCAN dielectric matrix at one q-point with its ground state (8 atoms, 4 k-points, 907 empty bands, 150 eV screening cutoff): 15 s on 16 vCPUs (AMD EPYC).", "Our DFT code, DD-RSH-CAM single point (8 atoms, 72 k-points): 73 s on 16 vCPUs (Intel Xeon).", "Our DFT code, DD-RSH-CAM's screened stand-in single point with band energies (8 atoms, 72 k-points, bands at 5 k-points): 3.0 min on 16 vCPUs (Intel Xeon).", "Our DFT code, r²SCAN single point, 2 runs (8 atoms): 8 s (48 k-points) and 13 s (192 k-points) on 4 vCPUs (AMD EPYC).", "Our DFT code, r²SCAN single point with band energies, 3 runs (8 atoms, 48 k-points): from 11 s (bands at 27 k-points) to 17 s (bands at 50 k-points) on 4 vCPUs (AMD EPYC), summing to 45 s.", "Our DFT code, HSE06 single point with band energies (8 atoms, 72 k-points, bands at 5 k-points): 94 s on 16 vCPUs (AMD EPYC).", "Our DFT code, r²SCAN single point with band energies (8 atoms, 96 k-points, bands at 4 k-points): 16 s on 4 vCPUs (Intel Xeon).", "Our DFT code, r²SCAN DFPT Γ-point phonons, permittivity and Born charges with their ground state (8 atoms, 100 k-points, 440-point k-mesh for the density and further k-points of its own for the field's response): 2.2 min on 16 vCPUs (AMD EPYC).", "pydefect, finite-size charge corrections, 5 runs: 2 to 3 s each on 4 vCPUs (AMD EPYC), summing to 14 s.", "Its runs, timed or not, include those on the perfect crystal, and the semilocal search for the defect's structures."]}}